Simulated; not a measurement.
{"fragment": "N2H4", "formula": "H4N2", "covered_by": "PF3*, 4 in the cell, or 3.6 a nm²", "face": "Mo(110)", "about": "Part of a network of reactions for the thermal atomic layer deposition of Mo on itself. The slab was cut from the crystal at rev-vdW-DF2's lattice (a = 3.149 Å), and is 6.7 Å thick, with its lowest 50% of atoms held. In rev-vdW-DF2's tests of this slab with Cl, CO and an adatom, a finer k-mesh than the energies' moved an energy of adsorption by up to 0.03 eV (1.5%), a wider cell (where the site was the same) by 0.02 eV (0.8%), and more held layers by 0.02 eV (0.9%), where the percentages are of those energies' mean size. ", "method": "Plane-wave PAW DFT in our DFT code. rev-vdW-DF2 made the structures and vibrations, from starts that learned potentials proposed, and r²SCAN+rVV10, optB88-vdW and RPBE are single points on those structures. optB88-vdW is close kin to rev-vdW-DF2, so their agreement shows little. RPBE has no dispersion, so it binds large fragments too weakly, to the slab and to each other. A star marks what is adsorbed. Energies are electronic, with no zero-point energy unless they say so. PET-MAD ran with D3 dispersion. The slab is Mo64, with its lowest 32 atoms held, in a cell of 1.12 nm² by 22.5 Å, with a dipole correction. Its k-mesh is 2×2 shifted for structures and 3×3 for energies, which are extrapolated from a Gaussian smearing of 0.2 eV. Each energy had a search for lower electronic states. rev-vdW-DF2's also tested for a magnet, and the other methods have spin only where it found one. In a bond or a structure the slab's atoms are marked (s) and the layer's (l), and z is from the slab's highest atom under the layer alone. Atoms count as bonded within 1.22 times the sum of their covalent radii plus 0.1 Å, and hollows of different stacking aren't told apart. Wavenumbers are with the slab held still, so by the reduced mass the stretch of a bond to one of its atoms is too low, by up to about half where that atom is much the lighter. The layer is held still too, so the stretch of a heavy atom's bond to one of its light atoms can be several times too low. The layer's copies are spectators, and whatever the equation names is added to them. Every structure has that same count, which stay whole on the slab but are arranged anew, and its energy is taken against the layer alone, as its own search arranged it, which needn't be the lowest way. What is added can squeeze the spectators into the rest of a small cell, which can cost more than on a wide face at this coverage. Only a metal atom that is added, bare or in a complex, may bond to spectators, and not if one of its ligands is their like. Any other bond to one counts as another species, and so as another step. Whether such a layer would form, or last at a process's temperature, isn't tested here.", "the_layer_alone_in_rev-vdW-DF2": {"copies_by_their_bonds": {"P to 2 Mo": 4}}, "known_errors": ["Against 9 binding energies of H, O and small molecules on Ru, Rh and Ir, derived from measurements, the mean absolute error was 0.33 eV (29% of the mean size) in rev-vdW-DF2, 0.49 (43%) in r²SCAN+rVV10, 0.33 (29%) in optB88-vdW and 0.29 (25%) in RPBE. In rev-vdW-DF2, all of them were too strong. RPBE's error is mostly that of NH₃ and two alkanes, which it binds too weakly or not at all. In rev-vdW-DF2, 7 differences between them of over 0.2 eV (0.61 on average) were 25% off, and 100% had the right sign. So rev-vdW-DF2 missed our pass mark (0.2 eV and 25%, with differences under 50% off and 85% right in sign). Trends between faces are barely tested. No measured case had a halogen, a precursor or a large ligand, or was on Mo or a compound.", "That check is of clean faces. Among spectators only two values were checked, water's binding among O on Ru and CO's barrier to burning among O on Rh (with 0.44 of a layer, against the measured 0.5), and the mean absolute error was 0.18 eV (20% of the mean size) in rev-vdW-DF2, 0.33 (37%) in r²SCAN+rVV10, 0.18 (21%) in optB88-vdW and 0.27 (30%) in RPBE. These are too few for a pass.", "A lower arrangement may exist. A fragment that is no step's reactant has seldom had such a start.", "Of 161 random states and tops on covered faces, a search twice as long from another seed found one lower by over 0.1 eV for 29 (18%), by 1.12 eV at most, and only a higher one for 25. It found one for 1 of the 2 that had none.", "In 14 random cases with no spin in the narrower cells, VASP's r²SCAN+rVV10 gave the saddles' heights over their two ends within 0.008 eV of this program's on average (1.0% of their mean size), and 0.04 eV at worst."], "search": "The learned potential PET-MAD relaxed 72 starts, and then 32 changes to the lowest. Another learned potential relaxed the lowest again. DFT relaxed 5 of the proposed structures.", "reaction": "N2H4(g) → N2H4*", "its_energy_eV": {"covered": {"rev-vdW-DF2": -2.38, "r²SCAN+rVV10": -2.53, "optB88-vdW": -2.36, "RPBE": -1.35, "range": "1.18 eV, 55% of their mean size (0.17 eV without RPBE)", "signs": "agree"}, "clean": {"rev-vdW-DF2": -1.73, "r²SCAN+rVV10": -1.88, "optB88-vdW": -1.71, "RPBE": -0.91}}, "rise_from_the_clean_face_eV": {"rev-vdW-DF2": -0.65, "r²SCAN+rVV10": -0.66, "optB88-vdW": -0.65, "RPBE": -0.44, "range": "0.22 eV, 37% of their mean size (0.01 eV without RPBE)", "signs": "agree"}, "in_rev-vdW-DF2": {"bonded": "N to 1 Mo (×2)", "bonded_on_the_clean_face": "N to 1 Mo (×2)", "bonds_to_the_slab_Å": {"N1–Mo(s)": [2.27], "N4–Mo(s)": [2.27]}, "own_bonds_Å": {"N1–H2": 1.03, "N1–H3": 1.03, "N1–N4": 1.48, "N4–H5": 1.03, "N4–H6": 1.03}, "bader_charge_e": 0.19, "bader_charges_e": {"N1": -0.75, "H2": 0.41, "H3": 0.43, "N4": -0.75, "H5": 0.43, "H6": 0.41}, "work_function_eV": {"the_layer_alone": 5.43, "with_it": 4.96}, "wavenumbers_cm-1": "159 185 186 330 391 502 562 893 1131 1155 1166 1361 1539 1561 3283 3293 3362 3373", "to_the_nearest_spectators_Å": ["H3–F(l) 2.06", "H5–F(l) 2.06", "H6–F(l) 2.29"], "structure_Å": "N1 0.00 0.00 2.22; H2 0.93 0.05 2.66; H3 -0.60 -0.61 2.79; N4 -0.57 1.36 2.22; H5 0.02 1.97 2.79; H6 -1.51 1.31 2.66; Mo(s) 0.19 -0.59 0.03; Mo(s) -0.76 1.95 0.03; F(l) -2.52 -1.05 3.40; F(l) 1.94 2.41 3.40; F(l) -3.53 2.37 2.54"}, "run_times": ["a search for a fragment's layers with the learned potential PET-MAD (100 atoms): 1,724 s on 16 vCPUs (AMD EPYC).", "anneals by molecular dynamics, and relaxations with a learned potential, and not DFT (80 atoms): 136 s on one shared H100.", "relaxations with a learned potential, and not DFT, 2 runs (80 to 86 atoms): 2 to 3 s each on one shared H100.", "rev-vdW-DF2 relaxation of a slab in our DFT code, 9 runs (80 to 86 atoms): 126 to 383 s each on 16 vCPUs (AMD EPYC, Intel Xeon).", "rev-vdW-DF2 single point on a slab in our DFT code, with a search for lower electronic states, 3 runs (80 to 86 atoms): 33 to 414 s each on 16 vCPUs (AMD EPYC).", "a search for a fragment's poses with the learned potential PET-MAD (70 atoms): 176 s on 16 vCPUs (AMD EPYC).", "a search for a fragment's poses among spectators with the learned potential PET-MAD (86 atoms): 567 s on 16 vCPUs (Intel Xeon).", "r²SCAN+rVV10 single point on a slab in our DFT code, with a search for lower electronic states, 2 runs (80 to 86 atoms): 118 to 136 s each on 16 vCPUs (AMD EPYC).", "optB88-vdW single point on a slab in our DFT code, with a search for lower electronic states, 2 runs (80 to 86 atoms): 39 to 170 s each on 16 vCPUs (AMD EPYC, Intel Xeon).", "RPBE single point on a slab in our DFT code, with a search for lower electronic states, 2 runs (80 to 86 atoms): 34 to 49 s each on 16 vCPUs (AMD EPYC).", "rev-vdW-DF2 force constants of an adsorbate by finite differences in our DFT code (86 atoms): 1,074 s on 16 vCPUs (Intel Xeon)."]}